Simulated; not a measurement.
{"formula": "CsPdH3", "space_group": "P6_3/mmc", "property": "plasma frequency and Fermi velocity", "method": {"name": "r²SCAN", "program": "The DFT code and BoltzTraP2 26.3.1", "known_error": "In our tests on 28 metals, its plasma frequencies missed the measured ones by 13% in the median and were mostly too high, most of all in the magnets Fe and FeSn, at 1.7 and 2.6 times the measured."}, "caution": "Some of these results are doubtful; see the notes after them.", "structure": {"cell": {"a": 6.314, "c": 5.259}, "sites": [["Cs", "2c", "1/3", "2/3", 0.25], ["Pd", "2a", 0, 0, 0], ["H", "6h", 0.8872, 0.7744, 0.25]], "relaxed_in": "r²SCAN", "starting_structure": "a calculated one, made by putting other elements into a structure from the Materials Project or the Crystallography Open Database and relaxing it with the learned potential PET-OMat"}, "values": {"plasma_frequency_eV": null, "rms_fermi_velocity_1e5_m_per_s": null, "resistivity_times_mean_free_path_1e-16_ohm_m2": null}, "ground_state": {"method": "r²SCAN", "program": "dft", "energy_above_hull_meV_per_atom": 34, "magnetic_order": "none"}, "notes_on_the_results": {"notes": ["The sums over the Fermi surface are at 300 K, without spin–orbit coupling. The plasma frequency is Drude's, unscreened. All electrons are taken to have one mean free path λ, which isn't calculated. Correlations that make electrons heavier are left out. The figures below failed a check, so they are only a guide, and aren't given as values.", "The plasma frequency is 0.32 eV in the ab plane and 2.60 along c, with a root mean square of 1.52. The root-mean-square velocity is 4.90 × 10⁵ m/s. On their own k-mesh, these sums have 0.067 states per eV and atom at the Fermi level.", "The resistivity times λ is 1200 × 10⁻¹⁶ Ω m² in the ab plane and 42.7 along c, with a harmonic mean of 120. A product of over 999 isn't given as a value, since it is only rough, and the k-mesh's noise can make it far too low.", "These figures aren't settled: between the two densest k-meshes that were used, the lowest, the middle and the highest plasma frequency differ by 0.00, 0.00 and 0.26 eV, and their root mean square by 10%.", "These figures fail our check of the slopes at some points, where the interpolated ones are about 15% too shallow.", "The remaining notes are on the crystal's structure and ground state.", "The ground state's bands, in r²SCAN, touch or overlap only slightly, and that functional can close a real gap."]}, "run_times": {"this_property": ["r²SCAN single point with band energies (10 atoms, 392 k-points, bands at 50 k-points): 19 s on 4 vCPUs (Intel Xeon).", "r²SCAN single point with band energies, 17 runs (10 atoms, 392 k-points): from 7 s (bands at 112 k-points) to 37 s (bands at 2,304 k-points) on 16 vCPUs (Intel Xeon), summing to 5.8 min.", "BoltzTraP2, band interpolation and Boltzmann transport, 5 runs (10 atoms, 4 bands): from 3 s (50 irreducible k-points) to 23 s (1,530 irreducible k-points) on 4 vCPUs (AMD EPYC), summing to 41 s.", "BoltzTraP2, band interpolation and Boltzmann transport, 2 runs (10 atoms, 4 bands): 1.7 min (4,394 irreducible k-points) and 15 min (11,520 irreducible k-points) on 32 vCPUs (Intel Xeon).", "Together these used 10 vCPU-hours."]}}